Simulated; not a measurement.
{"formula": "La3Pt4Al2", "space_group": "C2/m", "property": "orbital make-up of the electronic states", "method": {"name": "r²SCAN, with Löwdin's projections of the states", "program": "our DFT code", "known_error": "In our tests on 61 crystals, our DFT code and VASP agreed within 0.05 eV on a centre and 1 point on a share nine times in ten, but another choice of orbitals often changes a share by 10 to 60% of itself, and typically moves a centre by 0.1 eV, or by 0.3 for an early metal's d and 0.7 for a metal's p."}, "notes": ["Our DFT code projects the states on free atoms' orbitals, made orthogonal by Löwdin's method, and our own script averages over energy, so counts and shares are approximate.", "A shell's centre is the mean energy of the middle 80% of its filled states, over all its element's atoms, and its marks are the means around their 10% and 90% points. Its count includes its share of the bonds, so a formally empty shell has one too.", "Energies are from the Fermi level, and states are counted down to −12 eV, or −17 for La 5d and Al 3p. A shell may have gaps between its marks, so its centre is a mean and needn't be a level. Weight in a distant band can pull a mark far out, and the centre too.", "Densities of states are of both spins, and are converged to about 5%, except beside narrow peaks and in dips. Those at the Fermi level are averaged over about 0.1 eV, so beside a steep edge they take in its tail.", "The rest of the states lies in shells that aren't named, such as most elements' outer s, or in no orbital, as between the atoms. Most metals' empty p shells aren't projected on, so their neighbours' counts and shares take in part of that weight.", "The d shell of La is wide enough to take in part of the neighbours' states, so its weight in the filled states and at the Fermi level can be too high.", "The f shell of La is empty in the free atom, so its count is mixed in from other states, and its weight in the filled states and at the Fermi level depends much on the projection.", "These states are calculated without spin–orbit coupling, which would split Pt 5d."], "structure": {"cell": {"a": 11.645, "b": 4.271, "c": 8.898, "beta": 114.8}, "sites": [["La", "2a", 0, 0, 0], ["La", "4i", 0.3698, 0, 0.297], ["Pt", "4i", 0.0923, 0, 0.4166], ["Pt", "4i", 0.2937, 0, 0.9187], ["Al", "4i", 0.3233, 0, 0.6487]], "relaxed_in": "r²SCAN", "starting_structure": "a calculated one from the Alexandria database"}, "values": {"filled_shells": {"La 5d": {"electrons_per_atom": 2.1, "centre_eV": -2.86, "lower_mark_eV": -5.5, "upper_mark_eV": -0.3}, "La 4f": {"electrons_per_atom": 0.2, "centre_eV": -2.39, "lower_mark_eV": -4.3, "upper_mark_eV": -0.2}, "Pt 5d": {"electrons_per_atom": 9.0, "centre_eV": -3.52, "lower_mark_eV": -4.6, "upper_mark_eV": -2.4}, "Al 3p": {"electrons_per_atom": 2.0, "centre_eV": -3.25, "lower_mark_eV": -6.0, "upper_mark_eV": -0.3}}, "states_at_the_fermi_level_per_eV_per_atom": 0.74, "mean_states_per_eV_per_atom_in_ranges_from_the_fermi_level": {"−1.5 to 0 eV": 0.45, "−0.3 to 0 eV": 0.67, "0 to 0.3 eV": 0.69, "0 to 1.5 eV": 0.67}, "shares_at_the_fermi_level_percent": {"La 5d": 42, "Al 3p": 22, "Pt 5d": 14, "La 4f": 5, "the rest": 18}, "states_at_the_fermi_level_per_eV_per_atom_of_its_element": {"La 5d": 0.93, "La 4f": 0.11, "Pt 5d": 0.22, "Al 3p": 0.73}}, "ground_state": {"method": "r²SCAN", "program": "our DFT code", "energy_above_hull_meV_per_atom": 50, "magnetic_order": "none"}, "notes_on_the_results": {"notes": ["Within 1.5 eV of the Fermi level the density of states, per eV and atom and averaged over about 0.1 eV, is highest (0.87) at +0.80 eV. Within 1.5 eV of the Fermi level it is lowest (0.30) at −0.75 eV."]}, "run_times": {"this_property": ["Our DFT code, r²SCAN single point with density of states (9 atoms, 9×9×9 k-mesh, 17×17×17 k-mesh for the density of states): 93 s on 16 vCPUs (AMD EPYC)."]}}